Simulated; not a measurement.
{"formula": "C12H8N2O6S", "space_group": "Pmn2_1", "property": "orbital make-up of the electronic states", "method": {"name": "r²SCAN+rVV10, with Löwdin's projections of the states", "program": "our DFT code", "known_error": "In our tests on 61 crystals, our DFT code and VASP agreed within 0.05 eV on a centre and 1 point on a share nine times in ten, but another choice of orbitals often changes a share by 10 to 60% of itself, and typically moves a centre by 0.1 eV, or by 0.3 for an early metal's d and 0.7 for a metal's p."}, "notes": ["Our DFT code projects the states on free atoms' orbitals, made orthogonal by Löwdin's method, and our own script averages over energy, so counts and shares are approximate.", "A shell's centre is the mean energy of the middle 80% of its filled states, over all its element's atoms, and its marks are the means around their 10% and 90% points. Its count includes its share of the bonds, so a formally empty shell has one too.", "Energies are from the valence-band top, and states are counted down to −12 eV. A shell may have gaps between its marks, so its centre is a mean and needn't be a level. Weight in a distant band can pull a mark far out, and the centre too.", "The shares of the highest filled and the lowest empty state are means over any states that are degenerate with them. Those within 0.3 eV can differ, since a flatter band nearby can outweigh that state.", "The rest of the states lies in shells that aren't named, such as most elements' outer s, or in no orbital, as between the atoms.", "The remaining notes are on the crystal's structure and ground state.", "In a crystal of molecules, the gap in r²SCAN+rVV10 was typically 35 to 45% narrower than by G₀W₀ in our tests."], "caution": "Some of these results are doubtful; see the notes after them.", "structure": {"cell": {"a": 19.771, "b": 5.859, "c": 5.19}, "sites": [["C", "4b", 0.071, 0.21, 0], ["C", "4b", 0.0959, 0.4245, 0.0667], ["C", "4b", 0.0993, 0.0822, 0.8029], ["C", "4b", 0.1504, 0.5137, 0.9309], ["C", "4b", 0.1534, 0.177, 0.6713], ["C", "4b", 0.1793, 0.3911, 0.7307], ["H", "4b", 0.0729, 0.5209, 0.2217], ["H", "4b", 0.0796, 0.9166, 0.7502], ["H", "4b", 0.1705, 0.679, -0.0171], ["H", "4b", 0.2212, 0.4601, 0.622], ["O", "2a", 0, 0.2035, 0.4199], ["O", "2a", 0, 0.8555, 0.1385], ["O", "4b", 0.1606, 0.8571, 0.4137], ["O", "4b", 0.2264, 0.1419, 0.3269], ["N", "4b", 0.1824, 0.0493, 0.4564], ["S", "2a", 0, 0.1005, 0.1673]], "relaxed_in": "r²SCAN+rVV10", "starting_structure": "a measured one from the Crystallography Open Database"}, "values": {"filled_shells": {"C 2p": {"electrons_per_atom": 2.9, "centre_eV": -4.14, "lower_mark_eV": -9.5, "upper_mark_eV": -0.4}, "H 1s": {"electrons_per_atom": 0.7, "centre_eV": -5.13, "lower_mark_eV": -9.8, "upper_mark_eV": -2.7}, "O 2p": {"electrons_per_atom": 4.5, "centre_eV": -2.63, "lower_mark_eV": -7.3, "upper_mark_eV": -0.5}, "N 2p": {"electrons_per_atom": 2.0, "centre_eV": -7.16, "lower_mark_eV": -10.1, "upper_mark_eV": -5.8}, "S 3p": {"electrons_per_atom": 1.8, "centre_eV": -6.59, "lower_mark_eV": -10.5, "upper_mark_eV": -3.6}}, "shares_within_0.3_eV_of_the_valence_band_top_percent": {"C 2p": 77, "O 2p": 21, "the rest": 1}, "shares_within_0.3_eV_of_the_conduction_band_bottom_percent": {"O 2p": 41, "C 2p": 32, "N 2p": 25, "the rest": 3}, "shares_of_the_highest_filled_state_percent": {"C 2p": 82, "O 2p": 17, "the rest": 1}, "shares_of_the_lowest_empty_state_percent": {"O 2p": 38, "C 2p": 35, "N 2p": 23, "the rest": 3}}, "ground_state": {"method": "r²SCAN+rVV10", "program": "our DFT code", "energy_above_hull_meV_per_atom": 472, "magnetic_order": "none"}, "notes_on_the_results": {"notes": ["What a shell has below the lowest energy that is counted, as in the 2s bands of N, O and F, is left out, so its count can be short. That limit may run through a band here, so the marks and centres of N 2p and S 3p may depend on it.", "The remaining notes are on the crystal's structure and ground state.", "Its volume ends 7% smaller than in the measured structure from which it began. The calculation leaves out thermal and zero-point expansion."]}, "run_times": {"this_property": ["Our DFT code, r²SCAN+rVV10 single point with density of states (58 atoms, 75 k-points, 330-point k-mesh for the density of states): 4.0 min on 16 vCPUs (Intel Xeon)."]}}